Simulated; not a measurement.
{"title": "SiH₃* + H* → SiH₄(g), at an adatom and the nearest rest atom (N–SiH₃ and Ga–H) on otherwise H-covered GaN(0001)-2×2 with N adatoms", "sort": "recombinative desorption", "process": "epitaxy on GaN from the vapour, or its doping, pretreatment or contamination", "equation": "SiH₃* + H* → SiH₄(g)", "surface": "H-covered GaN(0001)-2×2 with N adatoms: the face that ends in Ga, with one adatom over a hollow and one rest atom in each 2×2 unit. Each dangling bond bears H, except at the reacting site. The site is an adatom and the nearest rest atom (N and Ga), of which the first bears SiH₃ and the second H. In the equation, * marks a group on the surface.", "series": [{"series": "recombinative desorption, as the reaction changes (crystal: GaN; face: (0001)-2×2 with N adatoms; cover of the other sites: H; site: an adatom and the nearest rest atom)", "what_changes": "the reaction", "here": "SiH₃* + H* → SiH₄(g), at an adatom and the nearest rest atom (N–SiH₃ and Ga–H)"}, {"series": "recombinative desorption, as the face changes (reaction: SiH₃* + H* → SiH₄(g); crystal: GaN; cover of the other sites: H)", "what_changes": "the face", "here": "(0001)-2×2 with N adatoms, at an adatom and the nearest rest atom (N–SiH₃ and Ga–H)"}, {"series": "recombinative desorption, as the crystal changes (reaction: SiH₃* + H* → SiH₄(g); face: (0001)-2×2 with N adatoms; cover of the other sites: H; site: an adatom and the nearest rest atom)", "what_changes": "the crystal", "here": "GaN, at an adatom and the nearest rest atom (N–SiH₃ and Ga–H)"}], "method": {"slab": "The slab has 8 atomic layers, and was built at the bulk's r²SCAN+rVV10 lattice constants. Its lowest two layers are held, as is the underside's ending of H on three dangling bonds in four and BF₃ on the fourth. The top's reconstruction and cover were chosen, and weren't tested against others. For this record DFT relaxed all but the 45 held atoms of the slab's 129 (Ga₄₈B₃SiN₅₁H₁₇F₉), in a periodic cell of 11.01 by 11.01 Å at 120° (1.05 nm²) that is 27.5 Å high.", "dft": "Plane-wave PAW DFT in our DFT code, with a cutoff of 570 eV (around which the plane waves fade out), a 2×2 mesh of k-points shifted from Γ by 0.5 and 0.5 of a step, Gaussian smearing of 0.02 eV and a dipole correction. Each gas is one molecule in a box, at the same cutoff. Structures were converged on r²SCAN+rVV10's own forces, to 0.03 eV/Å unless a doubt says otherwise, by our optimiser, in which a learned potential only chooses the next point. Each energy is then a single point with a search for lower electronic states, magnetic ones included. The values in HSE06-D3(BJ), rev-vdW-DF2, RPBE and ωB97M-V are such single points on r²SCAN+rVV10's structures, and not those methods' own minima or saddles. RPBE has no dispersion term, so can put a state that dispersion binds, as it does a large adsorbed molecule, far too high.", "search": "Paths were searched with the potential PET-MAD (PET-MAD-S 1.6, learned from r²SCAN without spin), with D3(BJ) added. From 1 choice of reacting atoms it relaxed 95 poses with the bonds half made, tried to climb from 1 of them to saddles, and drove the bonds from 10 other starts, and found 11 paths, repeats included. One of the lowest paths was then tried in DFT. Each saddle has a negative curvature in DFT, and was followed down on both sides. A lower path, or another reaction altogether, may exist.", "zero_point_terms": "They are harmonic, from the vibrations of 13 atoms at and around the reacting bonds, with all the others held. Each is for r²SCAN+rVV10's own states, and needn't suit a method whose value is between others.", "warnings": "The optimiser's points go through the program's interface for dynamics, which can warn of a trajectory's energy whenever the search jumps to an unrelated structure. A real change of electronic state at a given structure shows against its single point, and is then listed as a doubt."}, "known_errors": ["This sort of step missed our check against measurements. Against 6 measured barriers to the desorption of H₂ from Si, Ge and diamond, and of HCl and HBr from Ge, with zero-point terms added and the lowest of our mechanisms for each, r²SCAN+rVV10 was off by 0.33 eV on average (15% of their mean size), and too high in 4. On the same structures the error was 0.34 eV (15%) in HSE06-D3(BJ), 0.43 eV (19%) in rev-vdW-DF2, 0.49 eV (21%) in RPBE. Of 8 differences over 0.3 eV between those cases, r²SCAN+rVV10 had the right sign in 8, and was off by 0.63 eV (39%) on average. Most of the references rest on desorption peaks with an assumed prefactor, and are uncertain by about 15%. The largest misses, on diamond, are each for one mechanism. ", "In 94 random steps of this kind, a second search with two to four times the tries found a path more than 0.1 eV lower, or one with no barrier, in 6, where barriers averaged 1.0 eV. Six slower ones hadn't ended, and neither search can find a mechanism that wasn't among its routes.", "On our structures, mostly of non-metals, VASP's single points repeated 133 of r²SCAN+rVV10's barriers to 0.008 eV on average (1% of their mean size), and 159 reaction energies to 0.012 eV (1%). A finer k-mesh moved such values by under 0.01 eV on average (under 1%), and by 0.17 eV at most.", "Energies are electronic ones, extrapolated to no smearing, with no zero-point, thermal or entropy terms and no spin–orbit coupling. They hold for this slab and coverage, and the slab's size wasn't varied for this case."], "reacting_bonds": {"site_and_mechanism": "the two groups join and leave", "bonds_to_form": ["Si126–H125"], "bonds_to_break": ["N119–Si126", "Ga3–H125"]}, "outcome": "One saddle was found on the path. The path's largest rise is from the surface before the step to the products apart.", "values": [{"quantity": "barrier", "definition": "The energy of the saddle less that of the surface before the step.", "eV": {"r²SCAN+rVV10": 3.04, "HSE06-D3(BJ)": 3.09, "rev-vdW-DF2": 2.83, "RPBE": 2.77, "ωB97M-V": 3.19}, "agreement": "The slab's 4 methods with dispersion span 0.36 eV, or 12% of r²SCAN+rVV10's value.", "zero_point_term_to_add_eV": {"r²SCAN+rVV10": -0.03}}, {"quantity": "reverse barrier", "definition": "The energy of the saddle less that of the path's end.", "eV": {"r²SCAN+rVV10": 0.03, "HSE06-D3(BJ)": 0.0, "rev-vdW-DF2": 0.02, "RPBE": 0.02, "ωB97M-V": 0.02}, "agreement": "The slab's 4 methods with dispersion span 0.03 eV.", "zero_point_term_to_add_eV": {"r²SCAN+rVV10": 0.0}}, {"quantity": "largest rise", "definition": "Each method's own largest rise from one state to a later one, between the reactants and the products, among the states that it calculated. In r²SCAN+rVV10 it's from the surface before the step to the products apart.", "eV": {"r²SCAN+rVV10": 3.55, "HSE06-D3(BJ)": 3.7, "rev-vdW-DF2": 3.27, "RPBE": 2.77, "ωB97M-V": 3.72}, "agreement": "The slab's 4 methods with dispersion span 0.45 eV, or 13% of r²SCAN+rVV10's value.", "zero_point_term_to_add_eV": {"r²SCAN+rVV10": -0.06}}, {"quantity": "reaction energy", "definition": "The energy of the products apart less that of the surface before the step. It's negative where the step releases energy. The surface after is the lowest of 2 relaxed forms.", "eV": {"r²SCAN+rVV10": 3.55, "HSE06-D3(BJ)": 3.7, "rev-vdW-DF2": 3.27, "RPBE": 2.75, "ωB97M-V": 3.72}, "agreement": "The slab's 4 methods with dispersion agree on the sign, and span 0.45 eV, or 13% of r²SCAN+rVV10's value. RPBE, without dispersion, has the same sign as r²SCAN+rVV10.", "zero_point_term_to_add_eV": {"r²SCAN+rVV10": -0.06}}, {"quantity": "reaction energy before anything leaves", "definition": "The energy of the path's end less that of the surface before the step.", "eV": {"r²SCAN+rVV10": 3.01, "HSE06-D3(BJ)": 3.09, "rev-vdW-DF2": 2.81, "RPBE": 2.75, "ωB97M-V": 3.16}, "agreement": "The slab's 4 methods with dispersion agree on the sign, and span 0.35 eV, or 12% of r²SCAN+rVV10's value. RPBE, without dispersion, has the same sign as r²SCAN+rVV10.", "zero_point_term_to_add_eV": {"r²SCAN+rVV10": -0.03}}, {"quantity": "desorption energy of what leaves", "definition": "The energy of the products apart less that of the path's end. It includes the surface's relaxation afterwards, and no barrier to it was searched for.", "eV": {"r²SCAN+rVV10": 0.54, "HSE06-D3(BJ)": 0.61, "rev-vdW-DF2": 0.46, "RPBE": 0.01, "ωB97M-V": 0.55}, "agreement": "The slab's 4 methods with dispersion agree on the sign, and span 0.15 eV, or 28% of r²SCAN+rVV10's value.", "zero_point_term_to_add_eV": {"r²SCAN+rVV10": -0.03}}], "rate_constants": {"about": "log₁₀ of rates in s⁻¹ over one saddle at one site, by harmonic transition-state theory. Each takes its method's energies, and r²SCAN+rVV10's quantum vibrations of the atoms that the zero-point terms cover, with those under 50 cm⁻¹ raised to that. The spread is that of the methods with dispersion. It isn't the whole error, since tunnelling, other paths, anharmonic motion and the other atoms' entropy are left out. None is given where a barrier is too low for the theory, or from a molecule that the method binds by under 3kT. They haven't been checked against measurements, and aren't rates of growth or etching.", "tables": [{"of": "From the surface before the step over the saddle. The products lie above this saddle, so the whole step can be far slower.", "rates": [{"celsius": 700, "log10_per_second": {"r²SCAN+rVV10": -2.9, "HSE06-D3(BJ)": -3.2, "rev-vdW-DF2": -1.8, "RPBE": -1.5, "ωB97M-V": -3.7}, "spread_in_decades": 1.9}, {"celsius": 900, "log10_per_second": {"r²SCAN+rVV10": -0.2, "HSE06-D3(BJ)": -0.4, "rev-vdW-DF2": 0.7, "RPBE": 1.0, "ωB97M-V": -0.8}, "spread_in_decades": 1.5}, {"celsius": 1100, "log10_per_second": {"r²SCAN+rVV10": 1.7, "HSE06-D3(BJ)": 1.5, "rev-vdW-DF2": 2.5, "RPBE": 2.7, "ωB97M-V": 1.1}, "spread_in_decades": 1.4}]}]}, "states": {"about": "All of these are r²SCAN+rVV10's, unless a key names another method. An atom's number is its place in the cell, and a bonded neighbour is any atom within about 1.3 times the sum of the covalent radii, which at a saddle can be a mere contact. Energies count from the surface before the step, with any arriving gas far away. An imaginary wavenumber is from DFT's curvature along a direction that the optimiser's model gave, so its size is a lower limit. Stiff vibrations are the harmonic ones above 1300 cm⁻¹, of the atoms around the reacting bonds alone. A slab's gap and edges are those of the whole thin slab at its k-points, surface states and underside included, so they aren't the material's own. Those points omit Γ, so they can overstate even the slab's gap, and serve only to compare states. Where a molecule has no bound empty level, its LUMO is a state of its box. The dipole is the whole cell's, and is positive where its positive end is on top.", "in_order": [{"state": "the surface before the step", "is": "a minimum", "energy_eV": 0.0, "lengths_Å": {"Si126–H125": 3.95, "N119–Si126": 1.73, "Ga3–H125": 1.57}, "stiff_vibrations_per_cm": [1878, 2180, 2181, 2190], "bonded_neighbours_Å": {"Ga3": "H125 1.57, N13 1.94, N15 1.94, N17 1.94", "N119": "Si126 1.73, Ga10 2.09, Ga7 2.09, Ga6 2.09", "H125": "Ga3 1.57", "Si126": "H128 1.49, H127 1.49, H129 1.49, N119 1.73"}, "bader_charges_e": {"Ga3": 1.51, "N119": -1.86, "H125": -0.42, "Si126": 2.89}, "gap_eV": {"r²SCAN+rVV10": 2.75, "HSE06-D3(BJ)": 3.6}, "band_edges_from_the_vacuum_eV": {"r²SCAN+rVV10": {"highest_filled": -6.0, "lowest_empty": -3.25}, "HSE06-D3(BJ)": {"highest_filled": -6.48, "lowest_empty": -2.88}}, "dipole_e_Å": 1.31}, {"state": "the path's start", "is": "a minimum", "energy_eV": 0.0, "lengths_Å": {"Si126–H125": 3.95, "N119–Si126": 1.73, "Ga3–H125": 1.57}}, {"state": "the saddle", "is": "a saddle", "energy_eV": 3.04, "lengths_Å": {"Si126–H125": 1.54, "N119–Si126": 2.71, "Ga3–H125": 2.12}, "angles_deg": {"N119–Si126–H125": 78, "Ga3–H125–Si126": 173}, "imaginary_wavenumber_per_cm": 74, "stiff_vibrations_per_cm": [1907, 2118, 2248, 2278], "bonded_neighbours_Å": {"Ga3": "N17 1.84, N15 1.86, N13 1.86", "N119": "Ga6 1.98, Ga7 1.98, Ga10 2.03", "H125": "Si126 1.54", "Si126": "H129 1.47, H127 1.47, H128 1.50, H125 1.54"}, "bader_charges_e": {"Ga3": 1.6, "N119": -1.48, "H125": -0.71, "Si126": 2.75}, "gap_eV": {"r²SCAN+rVV10": 1.56, "HSE06-D3(BJ)": 2.45}, "dipole_e_Å": 1.3}, {"state": "the path's end", "is": "a minimum", "energy_eV": 3.01, "lengths_Å": {"Si126–H125": 1.52, "N119–Si126": 3.25, "Ga3–H125": 2.06}, "stiff_vibrations_per_cm": [2051, 2203, 2271, 2292], "bonded_neighbours_Å": {"Ga3": "N17 1.84, N13 1.86, N15 1.86", "N119": "Ga6 1.98, Ga7 1.98, Ga10 2.01", "H125": "Si126 1.52", "Si126": "H129 1.47, H127 1.47, H128 1.49, H125 1.52"}, "bader_charges_e": {"Ga3": 1.61, "N119": -1.47, "H125": -0.71, "Si126": 2.76}, "gap_eV": {"r²SCAN+rVV10": 1.44, "HSE06-D3(BJ)": 2.34}, "dipole_e_Å": 1.47}, {"state": "the surface after the step", "is": "a minimum", "bonded_neighbours_Å": {"Ga3": "N17 1.83, N13 1.85, N15 1.85", "N119": "Ga7 1.97, Ga6 1.97, Ga10 1.98"}, "bader_charges_e": {"Ga3": 1.59, "N119": -1.47}, "gap_eV": {"r²SCAN+rVV10": 1.24, "HSE06-D3(BJ)": 2.12}, "band_edges_from_the_vacuum_eV": {"r²SCAN+rVV10": {"highest_filled": -4.67, "lowest_empty": -3.44}, "HSE06-D3(BJ)": {"highest_filled": -5.19, "lowest_empty": -3.06}}, "dipole_e_Å": 1.26}, {"state": "the leaving gas", "is": "a molecule of SiH₄", "lengths_Å": {"Si126–H125": 1.48}, "stiff_vibrations_per_cm": [2238, 2243, 2243, 2243], "bonded_neighbours_Å": {"H125": "Si126 1.48", "Si126": "H127 1.48, H128 1.48, H125 1.48, H129 1.48"}, "bader_charges_e": {"H125": -0.69, "Si126": 2.77}, "homo_lumo_gap_eV": {"r²SCAN+rVV10": 8.81, "HSE06-D3(BJ)": 9.02}}]}, "structures": {"about": "Positions in Å of the reacting groups and the atoms that hold them, with the vacuum along +z. The slab is periodic in its plane, so two bonded atoms may be printed a cell apart. The minima and saddles are r²SCAN+rVV10's.", "the path's start": "Ga3 0.91 1.58 16.42; Ga6 3.59 3.32 16.43; Ga7 1.08 4.77 16.43; Ga10 3.59 6.21 16.43; N13 1.81 0.04 15.68; N15 -0.87 1.59 15.68; N17 1.81 3.14 15.68; N119 2.75 4.77 17.69; H125 0.91 1.58 17.99; Si126 2.75 4.77 19.42; H127 2.05 5.97 19.96; H128 2.06 3.57 19.97; H129 4.14 4.78 19.96", "the saddle": "Ga3 0.93 1.62 16.05; Ga6 3.57 3.36 16.50; Ga7 1.12 4.77 16.50; Ga10 3.54 6.13 16.56; N13 1.82 0.02 15.69; N15 -0.90 1.58 15.69; N17 1.82 3.16 15.60; N119 2.69 4.67 17.70; H125 1.30 2.25 18.05; Si126 1.64 2.86 19.42; H127 0.85 4.07 19.70; H128 1.01 1.78 20.26; H129 3.08 2.80 19.72", "the path's end": "Ga3 0.92 1.60 16.02; Ga6 3.57 3.37 16.53; Ga7 1.14 4.78 16.53; Ga10 3.54 6.13 16.56; N13 1.82 0.01 15.68; N15 -0.90 1.58 15.68; N17 1.82 3.15 15.63; N119 2.72 4.71 17.71; H125 1.10 1.88 18.06; Si126 1.36 2.36 19.48; H127 0.64 3.63 19.68; H128 0.73 1.28 20.30; H129 2.81 2.39 19.69"}, "run_times": ["relaxations with the learned potential PET-MAD and D3(BJ) (129 atoms): 87 s on 8 vCPUs (AMD EPYC).", "search for the step's paths with the learned potential PET-MAD and D3(BJ) (129 atoms): 536 s on 16 vCPUs (Intel Xeon).", "r²SCAN+rVV10 relaxation in our DFT code, with the learned potential PET-MAD choosing the steps, 3 runs (124 to 129 atoms): 161 to 315 s each on 16 vCPUs (AMD EPYC, Intel Xeon).", "r²SCAN+rVV10 single point in our DFT code, with a search for lower electronic states, 7 runs (124 to 129 atoms): 171 to 1,607 s each on 16 vCPUs (AMD EPYC, Intel Xeon).", "r²SCAN+rVV10 search for saddles and their ends in our DFT code, with the learned potential PET-MAD choosing the steps (129 atoms): 703 s on 16 vCPUs (AMD EPYC).", "r²SCAN+rVV10 relaxation of a molecule in our DFT code, with the learned potential PET-MAD choosing the steps (5 atoms): 19 s on 8 vCPUs (AMD EPYC).", "r²SCAN+rVV10 single point of a molecule in our DFT code, with a search for lower electronic states (5 atoms): 21 s on 8 vCPUs (AMD EPYC).", "rev-vdW-DF2 single point of a molecule in our DFT code, with a search for lower electronic states (5 atoms): 14 s on 8 vCPUs (AMD EPYC).", "RPBE single point of a molecule in our DFT code, with a search for lower electronic states (5 atoms): 13 s on 8 vCPUs (Intel Xeon).", "HSE06-D3(BJ) single point of a molecule in our DFT code, with a search for lower electronic states (5 atoms): 18 s on 8 vCPUs (Intel Xeon).", "ωB97M-V single point of a molecule in our DFT code, with a search for lower electronic states (5 atoms): 85 s on 8 vCPUs (Intel Xeon).", "rev-vdW-DF2 single point in our DFT code, with a search for lower electronic states (129 atoms): 96 s on 16 vCPUs (AMD EPYC).", "RPBE single point in our DFT code, with a search for lower electronic states (129 atoms): 129 s on 16 vCPUs (Intel Xeon).", "HSE06-D3(BJ) single point in our DFT code, with a search for lower electronic states (129 atoms): 1,393 s on 16 vCPUs (Intel Xeon).", "a run of our DFT code that needed more memory, 2 runs (129 atoms): 1,564 to 7,084 s each on 16 vCPUs (AMD EPYC, Intel Xeon).", "ωB97M-V single point in our DFT code, with a search for lower electronic states (129 atoms): 3,866 s on 32 vCPUs (Intel Xeon).", "rev-vdW-DF2 single points on 3 structures in our DFT code, with a search for lower electronic states (129 atoms): 1,611 s on 16 vCPUs (Intel Xeon).", "RPBE single points on 3 structures in our DFT code, with a search for lower electronic states (129 atoms): 453 s on 16 vCPUs (Intel Xeon).", "HSE06-D3(BJ) single points on 3 structures in our DFT code, with a search for lower electronic states (129 atoms): 3,289 s on 16 vCPUs (Intel Xeon).", "ωB97M-V single points on 3 structures in our DFT code, with a search for lower electronic states (129 atoms): 197 s on one H100.", "r²SCAN+rVV10 force constants by finite differences in our DFT code, 4 runs (124 to 129 atoms): 869 to 3,086 s each on 16 vCPUs (AMD EPYC, Intel Xeon).", "r²SCAN+rVV10 force constants by finite differences in our DFT code (5 atoms): 68 s on 8 vCPUs (AMD EPYC)."]}